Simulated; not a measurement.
{"material": "amorphous SiO₂/largely crystalline HfO₂ with an oxide layer of 50% Sr and 50% Y", "family": "dipole layers between amorphous silica and largely crystalline hafnia", "design": {"dopant": "Sr", "codopant": "Y", "share": 50}, "added_cations_1e14_per_cm2": {"Sr": 3.63, "Y": 3.63}, "method": "Learned potentials made this structure. NEP89 quenched the two films, and PET-MAD relaxed them, and then, with every mass set to 25 u, melted the middle of the stack at 5000 K, held it at 3200 K for 4.5 ps, cooled it to 1400 K in 9 ps and then to 100 K, and relaxed it. r²SCAN at 500 eV (PAW, Γ point, dipole correction) then relaxed it for up to 12 steps, towards 0.12 eV/Å. Atoms tagged 0 stayed where the potentials put them, and those tagged 2 moved as one body. The undoped stacks' and crystalline oxides' values were calculated beforehand in the DFT code, with the same PAW files. A threshold shift is the vacuum step of a blank, which is the same stack with a layer of HfO₂, less this stack's.", "check_against_measurements": "This method missed its check: for six elements, differences between mean shifts were 0.32 V off, where 0.25 was allowed and predicting no change gives 0.44. That supports a large change's direction, and not its size. The other quantities are unchecked. Measured with Sr alone, in other stacks: the most negative of five caps of unknown dose (Kirsch et al., Applied Physics Letters, 2008), whose shifts were 0.25 to 0.6 V in size (Sivasubramani et al., VLSI Symposium 2007). Measured with Y alone, in other stacks: −0.14 V for 0.1 nm of its oxide, and −0.22 V for 0.7 nm (Zheng et al., IEEE Transactions on Electron Devices, 2022).", "limits": "There is no silicon channel, gate metal or fixed charge, and the layer was put at the interface by hand. The potentials have no explicit long-range electrostatics. PET-MAD's energies favour large dipoles more than r²SCAN's do, so it probably exaggerates differences between layers. The slab's free faces can set its gap. The melt's height is fixed by an assumed volume for each oxide, which the added thickness mostly repeats.", "note": "This is one small glass. Its step scatters from glass to glass by 0.6 to 1.2 V, depending on the layer, so only the mean of many is a prediction. A state's shares are as the DFT code divides it among the atoms, and another division would give other shares.", "zero_of_the_shifts": "The blank only adds HfO₂ to HfO₂, which should shift nothing, yet its vacuum step lies 0.26 ± 0.05 V from that of the stack with no layer, for an unknown cause. So the zero of these shifts is unsure by about that much, and those from the blank were mostly more negative than the measured ones.", "threshold_shift_of_all_cells_V": {"mean": -0.611, "standard_error": 0.078, "cells": 128, "mean_from_the_stack_with_no_layer": -0.346}, "r2SCAN": {"vacuum_step_hafnia_less_silica_eV": -1.239, "slab_gap_eV": 4.032, "highest_filled_state_shares": {"Si": 0.0, "O": 0.94, "Hf": 0.01, "Sr": 0.02, "Y": 0.02}, "lowest_empty_state_shares": {"Si": 0.0, "O": 0.4, "Hf": 0.6, "Sr": 0.0, "Y": 0.0}, "threshold_shift_V": -0.678, "largest_force_left_eV_per_angstrom": 0.11, "dopants": {"Sr": {"effective_coordination_number": 5.69, "oxygen_bond_angstrom": 2.511, "share_of_its_oxygens_on_Si": 0.36, "share_of_its_oxygens_on_Hf": 0.68}, "Y": {"effective_coordination_number": 5.05, "oxygen_bond_angstrom": 2.275, "share_of_its_oxygens_on_Si": 0.35, "share_of_its_oxygens_on_Hf": 0.7}}, "Si_O_Si_bridges": 44, "oxygens_on_one_Si": 9, "O_O_bonds": 0}, "structure_from_the_learned_potentials": {"cell_angstrom": [10.5, 10.5, 29.0], "elements": "Si Si O O Si O Si O O O O O Si O O O Si O O O O Si O O Si O O O O O Si O O O O O O Si O O Si O O O Si O O O O O O Si O Si O O O Si O Si Si O Si Si Si Si Si O Si O Si O O O O Hf O Hf O O Hf O O Hf Hf Hf O Hf Hf O Hf O O O O O O O O Hf Hf O O O Hf Hf O Hf O O O O O Hf O O Hf Hf O O O Hf O O O O O Hf O O O Hf Hf O O O O Hf Hf Hf O O O O Sr O Y O O O O Y O O Y Sr Y O Sr O Sr O", "tags": "111011001010100101001111001110011000111011100111001000000111101000000110222122221111121121111222212122212212221121122211112111211122212211212121111111111111111111", "positions_angstrom": [[6.991, 7.764, 12.33], [10.028, 4.529, 11.42], [7.345, 7.004, 10.901], [8.092, 8.083, 7.73], [0.198, 2.864, 9.074], [5.483, 10.136, 13.715], [3.524, 4.917, 7.756], [3.116, 3.634, 6.811], [1.392, 9.455, 9.97], [4.098, 6.416, 5.264], [4.152, 3.159, 11.355], [0.769, 2.7, 5.835], [10.386, 8.911, 10.565], [2.774, 8.664, 6.234], [2.64, 6.227, 7.397], [8.358, 1.11, 12.118], [5.498, 5.743, 5.896], [0.33, 4.23, 9.973], [1.29, 6.825, 5.308], [4.812, 10.078, 5.828], [3.742, 8.419, 10.442], [4.437, 4.592, 10.566], [0.103, 5.86, 12.106], [3.395, 0.566, 10.72], [6.309, 0.128, 6.022], [5.06, 5.32, 7.403], [5.389, 7.583, 12.407], [3.8, 5.81, 11.464], [3.458, 4.531, 9.298], [6.863, 2.955, 7.465], [2.055, 2.389, 6.791], [5.178, 1.954, 9.287], [7.366, 9.343, 12.355], [10.346, 6.828, 7.649], [1.585, 2.335, 8.349], [8.13, 5.674, 8.743], [9.261, 9.995, 10.145], [6.799, 0.367, 12.855], [5.804, 1.096, 11.73], [6.619, 6.899, 5.84], [8.85, 0.989, 10.579], [10.209, 1.8, 10.179], [0.011, 8.756, 12.153], [3.594, 10.123, 8.263], [2.75, 7.057, 6.003], [7.722, 1.593, 9.597], [5.986, 4.824, 10.232], [8.846, 7.412, 15.886], [6.418, 1.572, 5.263], [9.166, 7.465, 5.408], [7.127, 1.402, 14.157], [3.431, 10.082, 6.657], [10.021, 4.987, 5.898], [7.791, 7.989, 6.123], [2.642, 0.963, 6.293], [6.151, 4.342, 5.289], [6.517, 0.387, 7.607], [3.931, 7.47, 11.778], [7.696, 6.947, 13.54], [2.999, 9.736, 9.774], [4.655, 1.648, 10.791], [9.66, 3.036, 7.818], [7.458, 5.519, 10.254], [9.029, 7.041, 8.57], [10.364, 6.546, 6.038], [6.956, 3.012, 5.832], [6.589, 1.735, 8.493], [8.534, 3.008, 5.436], [9.867, 3.431, 6.243], [8.419, 4.556, 11.125], [4.805, 9.702, 15.095], [7.341, 9.453, 5.57], [6.042, 7.359, 23.731], [8.434, 9.108, 21.724], [3.235, 0.358, 23.678], [9.125, 3.731, 17.48], [5.713, 2.108, 21.92], [9.851, 0.355, 22.209], [6.042, 0.359, 23.731], [3.185, 9.109, 21.722], [2.626, 7.73, 15.031], [5.594, 2.21, 17.926], [4.98, 0.39, 20.073], [1.235, 2.282, 19.581], [6.347, 2.268, 15.854], [7.186, 9.108, 23.308], [7.767, 7.801, 18.978], [6.632, 2.104, 19.83], [4.6, 7.358, 22.204], [7.926, 3.366, 19.153], [1.146, 8.978, 19.606], [0.079, 3.882, 20.224], [5.093, 7.473, 20.146], [5.713, 5.608, 21.919], [3.184, 2.109, 21.722], [0.793, 0.355, 23.734], [3.184, 5.612, 21.722], [10.06, 4.061, 15.678], [8.483, 3.859, 23.683], [3.98, 7.472, 18.362], [1.938, 5.605, 23.309], [6.042, 3.859, 23.733], [0.463, 9.107, 21.921], [0.038, 8.854, 17.989], [7.187, 5.608, 23.309], [1.938, 2.106, 23.309], [1.535, 6.019, 14.597], [7.187, 2.107, 23.31], [0.792, 3.856, 23.737], [3.233, 3.858, 23.677], [2.363, 7.242, 19.578], [10.332, 7.336, 20.124], [8.434, 2.109, 21.725], [1.081, 5.654, 19.854], [7.99, 5.498, 17.418], [3.234, 7.359, 23.68], [9.85, 7.356, 22.209], [4.601, 3.859, 22.205], [2.75, 9.53, 18.335], [5.118, 3.664, 20.082], [3.164, 9.812, 15.038], [4.115, 3.793, 18.167], [0.462, 5.606, 21.922], [0.377, 1.146, 14.503], [5.176, 0.389, 16.207], [4.981, 8.09, 15.468], [0.462, 2.106, 21.924], [4.299, 0.356, 18.187], [2.331, 4.34, 18.946], [0.615, 0.403, 20.021], [0.794, 7.356, 23.734], [1.939, 9.105, 23.308], [9.85, 3.856, 22.21], [2.679, 6.897, 16.85], [8.483, 7.358, 23.684], [8.483, 0.357, 23.682], [7.481, 0.335, 19.539], [6.544, 9.11, 19.802], [4.602, 0.36, 22.206], [9.277, 7.254, 17.79], [5.712, 9.109, 21.918], [0.236, 2.48, 17.923], [8.434, 5.61, 21.724], [0.899, 8.634, 14.897], [0.932, 0.156, 16.538], [9.785, 7.567, 9.892], [10.063, 7.246, 13.827], [10.41, 3.372, 12.486], [8.182, 2.275, 16.454], [2.948, 1.824, 18.547], [3.335, 3.701, 16.361], [9.335, 2.415, 14.17], [6.301, 4.142, 15.353], [0.057, 5.615, 18.065], [6.853, 6.271, 15.626], [6.798, 5.567, 19.642], [1.531, 4.866, 16.475], [5.351, 9.038, 18.162], [1.641, 10.29, 13.07], [4.9, 5.694, 17.976], [2.053, 4.526, 12.891], [2.88, 7.805, 12.923]]}, "structure_after_r2SCAN": {"cell_angstrom": [10.5, 10.5, 29.0], "elements": "Si Si O O Si O Si O O O O O Si O O O Si O O O O Si O O Si O O O O O Si O O O O O O Si O O Si O O O Si O O O O O O Si O Si O O O Si O Si Si O Si Si Si Si Si O Si O Si O O O O Hf O Hf O O Hf O O Hf Hf Hf O Hf Hf O Hf O O O O O O O O Hf Hf O O O Hf Hf O Hf O O O O O Hf O O Hf Hf O O O Hf O O O O O Hf O O O Hf Hf O O O O Hf Hf Hf O O O O Sr O Y O O O O Y O O Y Sr Y O Sr O Sr O", "tags": "111011001010100101001111001110011000111011100111001000000111101000000110222122221111121121111222212122212212221121122211112111211122212211212121111111111111111111", "positions_angstrom": [[7.037, 7.76, 12.265], [10.069, 4.568, 11.348], [7.333, 7.0, 10.832], [8.092, 8.083, 7.73], [0.212, 2.886, 9.052], [5.59, 10.138, 13.571], [3.524, 4.917, 7.756], [3.116, 3.634, 6.811], [1.461, 9.41, 9.97], [4.098, 6.416, 5.264], [4.131, 3.135, 11.338], [0.769, 2.7, 5.835], [10.422, 8.908, 10.511], [2.774, 8.664, 6.234], [2.64, 6.227, 7.397], [8.454, 1.053, 12.023], [5.498, 5.743, 5.896], [0.336, 4.277, 9.893], [1.29, 6.825, 5.308], [4.812, 10.078, 5.828], [3.845, 8.37, 10.35], [4.443, 4.576, 10.564], [0.176, 5.862, 12.065], [3.464, 0.514, 10.729], [6.309, 0.128, 6.022], [5.06, 5.32, 7.403], [5.439, 7.548, 12.397], [3.822, 5.799, 11.466], [3.463, 4.533, 9.297], [6.863, 2.955, 7.465], [2.055, 2.389, 6.791], [5.175, 1.957, 9.265], [7.415, 9.335, 12.192], [10.346, 6.828, 7.649], [1.585, 2.335, 8.349], [8.13, 5.674, 8.743], [9.34, 9.993, 9.99], [6.909, 0.361, 12.734], [5.898, 1.167, 11.671], [6.619, 6.899, 5.84], [8.913, 0.966, 10.479], [10.258, 1.805, 10.146], [0.018, 8.815, 12.1], [3.594, 10.123, 8.263], [2.75, 7.057, 6.003], [7.754, 1.597, 9.558], [5.997, 4.776, 10.237], [9.017, 7.526, 15.724], [6.418, 1.572, 5.263], [9.166, 7.465, 5.408], [7.293, 1.351, 14.053], [3.431, 10.082, 6.657], [10.021, 4.987, 5.898], [7.791, 7.989, 6.123], [2.642, 0.963, 6.293], [6.151, 4.342, 5.289], [6.517, 0.387, 7.607], [3.998, 7.462, 11.72], [7.79, 6.987, 13.465], [3.062, 9.695, 9.762], [4.687, 1.643, 10.777], [9.66, 3.036, 7.818], [7.455, 5.502, 10.238], [9.029, 7.041, 8.57], [10.364, 6.546, 6.038], [6.956, 3.012, 5.832], [6.589, 1.735, 8.493], [8.534, 3.008, 5.436], [9.867, 3.431, 6.243], [8.451, 4.584, 11.115], [4.894, 9.797, 14.956], [7.341, 9.453, 5.57], [6.463, 7.453, 23.472], [8.855, 9.202, 21.465], [3.656, 0.452, 23.42], [9.457, 3.792, 17.228], [6.134, 2.203, 21.661], [10.272, 0.449, 21.95], [6.462, 0.453, 23.473], [3.606, 9.204, 21.463], [2.767, 7.788, 14.92], [5.949, 2.282, 17.728], [5.379, 0.483, 19.85], [1.596, 2.382, 19.347], [6.61, 2.309, 15.693], [7.607, 9.202, 23.05], [8.125, 7.888, 18.751], [7.023, 2.177, 19.598], [5.021, 7.453, 21.946], [8.305, 3.447, 18.936], [1.496, 9.053, 19.355], [0.479, 3.983, 19.971], [5.46, 7.556, 19.868], [6.134, 5.702, 21.66], [3.605, 2.204, 21.463], [1.214, 0.45, 23.476], [3.605, 5.706, 21.464], [10.37, 4.098, 15.426], [8.904, 3.954, 23.424], [4.342, 7.595, 18.075], [2.359, 5.7, 23.051], [6.463, 3.954, 23.474], [0.884, 9.201, 21.663], [0.39, 8.918, 17.753], [7.608, 5.702, 23.051], [2.358, 2.2, 23.051], [1.778, 6.062, 14.467], [7.608, 2.202, 23.051], [1.213, 3.951, 23.479], [3.654, 3.953, 23.419], [2.746, 7.356, 19.355], [10.702, 7.417, 19.872], [8.855, 2.204, 21.466], [1.465, 5.765, 19.586], [8.35, 5.545, 17.219], [3.655, 7.453, 23.422], [10.271, 7.45, 21.951], [5.022, 3.954, 21.946], [3.1, 9.617, 18.101], [5.516, 3.786, 19.827], [3.266, 9.926, 14.887], [4.507, 3.914, 17.924], [0.883, 5.701, 21.664], [0.617, 1.227, 14.294], [5.322, 0.509, 16.008], [5.029, 8.206, 15.43], [0.882, 2.201, 21.666], [4.616, 0.46, 17.993], [2.733, 4.482, 18.663], [0.968, 0.499, 19.75], [1.215, 7.45, 23.476], [2.36, 9.199, 23.05], [10.271, 3.95, 21.952], [2.93, 6.9, 16.716], [8.904, 7.453, 23.425], [8.904, 0.451, 23.423], [7.87, 0.423, 19.261], [6.908, 9.215, 19.548], [5.022, 0.454, 21.948], [9.614, 7.329, 17.56], [6.133, 9.204, 21.66], [0.642, 2.613, 17.661], [8.855, 5.705, 21.466], [1.035, 8.669, 14.803], [1.212, 0.267, 16.329], [9.8, 7.549, 9.891], [10.186, 7.294, 13.732], [10.47, 3.368, 12.346], [8.479, 2.321, 16.249], [3.329, 1.957, 18.376], [3.724, 3.741, 16.133], [9.491, 2.395, 14.016], [6.609, 4.179, 15.2], [0.394, 5.683, 17.827], [7.02, 6.292, 15.58], [7.182, 5.661, 19.407], [1.865, 4.853, 16.31], [5.723, 9.168, 17.924], [1.778, 10.282, 12.883], [5.345, 5.834, 17.617], [2.082, 4.419, 12.852], [2.944, 7.929, 12.81]]}, "run_times": ["melt and quench of 2 cells with the learned potential PET-MAD, 64 runs (162 atoms): 1,998 to 7,492 s each on 4 vCPUs (AMD EPYC, Intel Xeon).", "r²SCAN relaxation, 128 runs (162 atoms): 122 to 1,138 s each on 16 vCPUs (AMD EPYC, Intel Xeon).", "HSE06 single point, 4 runs (162 atoms): 464 to 1,174 s each on 16 vCPUs (AMD EPYC, Intel Xeon)."]}